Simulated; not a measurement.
{"formula": "Y2TiPt3Ge4", "space_group": "P-4m2", "property": "plasma frequency and Fermi velocity", "method": {"name": "r²SCAN", "program": "The DFT code and BoltzTraP2 26.3.1", "known_error": "In our tests on 28 metals, its plasma frequencies missed the measured ones by 13% in the median and were mostly too high, most of all in the magnets Fe and FeSn, at 1.7 and 2.6 times the measured."}, "notes": ["BoltzTraP2 interpolated the bands from 276 irreducible k-points. The sums over the Fermi surface are at 300 K, without spin–orbit coupling. The plasma frequency is Drude's, unscreened. All electrons are taken to have one mean free path λ, which isn't calculated. Correlations that make electrons heavier are left out."], "structure": {"cell": {"a": 4.123, "c": 10.929}, "sites": [["Y", "2g", 0, 0.5, 0.2528], ["Ti", "1a", 0, 0, 0], ["Pt", "1b", 0.5, 0.5, 0], ["Pt", "2g", 0, 0.5, 0.6323], ["Ge", "1c", 0.5, 0.5, 0.5], ["Ge", "1d", 0, 0, 0.5], ["Ge", "2g", 0, 0.5, 0.8576]], "relaxed_in": "r²SCAN", "starting_structure": "a calculated one from the Alexandria database"}, "values": {"plasma_frequency_eV": 3.27, "rms_fermi_velocity_1e5_m_per_s": 4.68, "resistivity_times_mean_free_path_1e-16_ohm_m2": 25.8, "lowest_plasma_frequency_eV": 1.0, "highest_plasma_frequency_eV": 3.94, "resistivity_times_mean_free_path_along_best_axis_1e-16_ohm_m2": 18.6, "resistivity_times_mean_free_path_along_worst_axis_1e-16_ohm_m2": 113}, "ground_state": {"method": "r²SCAN", "program": "dft", "energy_above_hull_meV_per_atom": 102, "magnetic_order": "none"}, "notes_on_the_results": {"notes": ["The plasma frequency is 3.94 eV in the ab plane and 1.00 along c, with a root mean square of 3.27. On their own k-mesh, these sums have 0.35 states per eV and atom at the Fermi level.", "The resistivity times λ is 18.6 × 10⁻¹⁶ Ω m² in the ab plane and 113 along c, with a harmonic mean of 25.8."]}, "run_times": {"this_property": ["r²SCAN single point with band energies (10 atoms, 256 k-points, bands at 50 k-points): 44 s on 4 vCPUs (Intel Xeon).", "r²SCAN single point with band energies, 4 runs (10 atoms, 256 k-points): from 11 s (bands at 276 k-points) to 36 s (bands at 320 k-points) on 16 vCPUs, summing to 97 s.", "BoltzTraP2, band interpolation and Boltzmann transport, 3 runs (10 atoms, 7 bands): from 6 s (126 irreducible k-points) to 7 s (50 irreducible k-points) on 4 vCPUs (AMD EPYC), summing to 19 s.", "Together these used 30 vCPU-minutes."]}}